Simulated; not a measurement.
{"formula": "Ca2GeO4", "space_group": "I4/mmm", "property": "Seebeck coefficient against doping and temperature", "of": {"carriers": "electrons"}, "method": {"name": "Boltzmann equation at a constant relaxation time, on r²SCAN's bands with spin–orbit coupling", "program": "The DFT code and BoltzTraP2 26.3.1"}, "notes": ["BoltzTraP2 interpolated the bands from 147 k-points that symmetry leaves distinct, and misses further points near the edges by about 2 meV.", "Each mass is that of one parabolic band with as many electrons and the same conductivity or Seebeck coefficient.", "The values without an axis are for grains of all orientations side by side.", "While one sign of carrier conducts, the coefficient depends on how the relaxation time changes with energy, and not on its length. The second set of values has scattering in proportion to the density of states, which in doped crystals missed measurements by more, nearly always falling short, and sometimes had the wrong sign.", "The highest power factor is sought among the dopings of 10¹⁷ to 10²¹ per cm³ that give the coefficient the carriers' own sign, and leave the Fermi level within 0.5 eV of the gap.", "Doping only moves the Fermi level in the static crystal's bands, which is crude at 10²¹ per cm³. Phonon drag and polarons are left out, and whether the crystal can be so doped or so heated isn't calculated.", "The remaining notes are on the crystal's structure and ground state.", "A real form can lie above another if it is made at high pressure or temperature. DFT can also misrank two forms, as r²SCAN puts rutile above anatase, and hcp Co above bcc.", "The gap in r²SCAN is typically 20 to 30% too narrow, by our tests."], "caution": "Some of these results are doubtful; see the notes after them.", "values": {"net_doping_per_cm3": [1e+18, 1e+19, 1e+20, 1e+21], "seebeck_coefficient_microvolt_per_K": {"300 K": [-392, -202, -64, null], "600 K": [-484, -289, -120, null], "900 K": [-542, -345, -165, null]}, "seebeck_coefficient_with_scattering_by_density_of_states_microvolt_per_K": {"300 K": [-341, -158, -37, null], "600 K": [-430, -237, -74, null], "900 K": [-481, -285, -107, null]}, "seebeck_coefficient_by_axis_microvolt_per_K": {"a": {"300 K": [-393, -204, -66, null], "600 K": [-487, -293, -124, null], "900 K": [-548, -351, -172, null]}, "c": {"300 K": [-388, -198, -57, null], "600 K": [-473, -277, -103, null], "900 K": [-518, -321, -134, null]}}, "conductivity_over_relaxation_time_1e18_per_ohm_m_s": {"300 K": [0.062, 0.61, 5.7, null], "600 K": [0.059, 0.58, 5.5, null], "900 K": [0.056, 0.55, 5.2, null]}, "conductivity_over_relaxation_time_by_axis_1e18_per_ohm_m_s": {"a": {"300 K": [0.07, 0.7, 6.7, null], "600 K": [0.068, 0.68, 6.5, null], "900 K": [0.066, 0.66, 6.3, null]}, "c": {"300 K": [0.044, 0.44, 3.7, null], "600 K": [0.04, 0.39, 3.4, null], "900 K": [0.035, 0.35, 3.0, null]}}, "fermi_level_above_the_conduction_band_bottom_eV": {"300 K": [-0.05, 0.02, 0.16, null], "600 K": [-0.16, -0.04, 0.15, null], "900 K": [-0.29, -0.11, 0.12, null]}, "conductivity_mass_in_electron_masses": {"300 K": [0.46, 0.46, 0.5, null], "600 K": [0.48, 0.48, 0.51, null], "900 K": [0.51, 0.51, 0.54, null]}, "seebeck_mass_in_electron_masses": {"300 K": [0.45, 0.46, 0.47, null], "600 K": [0.47, 0.47, 0.48, null], "900 K": [0.48, 0.49, 0.51, null]}, "highest_power_factor_over_relaxation_time_1e10_W_per_m_K2_s": {"300 K": 2.8, "600 K": 7.9, "900 K": 15}, "doping_at_that_power_factor_per_cm3": {"300 K": 3e+19, "600 K": 8e+19, "900 K": 2e+20}, "seebeck_coefficient_at_that_power_factor_microvolt_per_K": {"300 K": -129, "600 K": -131, "900 K": -117}, "gap_of_these_bands_eV": 4.03}, "structure": {"cell": {"a": 3.73, "c": 11.706}, "sites": [["Ca", "4e", 0, 0, 0.3543], ["Ge", "2a", 0, 0, 0], ["O", "4c", 0, 0.5, 0], ["O", "4e", 0, 0, 0.1614]], "relaxed_in": "r²SCAN", "starting_structure": "a calculated one from the Materials Project"}, "ground_state": {"method": "r²SCAN", "program": "dft", "energy_above_hull_meV_per_atom": 99, "magnetic_order": "none"}, "notes_on_the_results": {"notes": ["The bands have a gap of 4.03 eV, against a gap of 4.03 eV without spin–orbit coupling.", "Within 0.3 eV of their bottom, the conduction bands have minima at Γ (one valley).", "A null Seebeck coefficient at one doping is where the Fermi level would lie over 0.5 eV beyond the gap, which wasn't calculated.", "The remaining notes are on the crystal's structure and ground state.", "The crystal lies 99 meV per atom above another structure of this formula, a measured one (COD 2104154) in space group Pnma."], "on_the_method": {"known_error": "In our only tests with gaps over 1 eV in r²SCAN, on three oxides and TiCoSb, whose gaps reach 2.2 eV, it fell short of all 14 measured coefficients, typically by a third."}}, "run_times": {"this_property": ["r²SCAN+SOC single point with band energies, 2 runs (7 atoms, 100 k-points): 7 s (bands at 60 k-points) and 7 s (bands at 100 k-points) on 16 vCPUs (AMD EPYC).", "r²SCAN+SOC single point with band energies (7 atoms, 100 k-points, bands at 27 k-points): 12 s on 4 vCPUs (AMD EPYC).", "BoltzTraP2, band interpolation and Boltzmann transport (7 atoms, 7 bands, 147 irreducible k-points): 7 s on 4 vCPUs (Intel Xeon).", "BoltzTraP2, band interpolation and search for valleys (7 atoms, 7 bands, 147 irreducible k-points): 4 s on 4 vCPUs (Intel Xeon).", "Together these used 5.3 vCPU-minutes."]}}